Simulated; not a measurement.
{"formula": "C16H14O5", "space_group": "P-1", "property": "Bader charges", "method": {"name": "r²SCAN+rVV10, with Bader's analysis of the density", "program": "our DFT code", "known_error": "In our tests on over 100 crystals, our DFT code's and VASP's mean charges of an element differed by 0.01 e in the median, and by about 0.3 e at most, in perchlorates, where our DFT code's match a calculation with all the electrons."}, "notes": ["Sites are numbered by element in the order of the structure's list, and are given only where an element's atoms differ by 0.05 e or more.", "A Bader charge is not an oxidation state: in a salt it's usually smaller, and in an alloy it also counts how the atoms share the space.", "Our own script averages the atoms' charges, and gives any maximum of the density on a bond between two like atoms of a non-metal or metalloid to those atoms."], "caution": "The crystal's structure or ground state is in some doubt; see the notes after the results.", "structure": {"cell": {"a": 5.252, "b": 11.132, "c": 11.495, "alpha": 72.7, "beta": 84.35, "gamma": 79}, "sites": [["C", "2i", 0.0165, 0.1209, 0.2278], ["C", "2i", 0.0425, 0.428, 0.7057], ["C", "2i", 0.0939, 0.3123, 0.4173], ["C", "2i", 0.1025, 0.2941, 0.7718], ["C", "2i", 0.1296, 0.2035, 0.1324], ["C", "2i", 0.1454, 0.6197, 0.5566], ["C", "2i", 0.1922, 0.6086, 0.8988], ["C", "2i", 0.1973, 0.502, 0.2686], ["C", "2i", 0.1931, 0.9941, 0.2609], ["C", "2i", 0.2134, 0.4916, 0.6172], ["C", "2i", 0.2648, 0.3732, 0.3293], ["C", "2i", 0.3018, 0.9327, 0.6087], ["C", "2i", 0.3226, 0.2127, 0.7589], ["C", "2i", 0.363, 0.0822, 0.8318], ["C", "2i", 0.3859, 0.1367, 0.0999], ["C", "2i", 0.4194, 0.0064, 0.1771], ["H", "2i", 0.0461, 0.7427, 0.1616], ["H", "2i", 0.1431, 0.2122, 0.4671], ["H", "2i", 0.183, 0.9334, 0.5358], ["H", "2i", 0.196, 0.6084, 0.804], ["H", "2i", 0.2049, 0.5116, 0.9583], ["H", "2i", 0.2271, 0.9548, 0.9585], ["H", "2i", 0.2763, 0.6692, 0.4882], ["H", "2i", 0.296, 0.0288, 0.6147], ["H", "2i", 0.3303, 0.5505, 0.2002], ["H", "2i", 0.3481, 0.6531, 0.9147], ["H", "2i", 0.4005, 0.4401, 0.5964], ["H", "2i", 0.4506, 0.321, 0.3079], ["H", "2i", 0.4805, 0.241, 0.6948], ["H", "2i", 0.5005, 0.889, 0.5926], ["O", "2i", 0.0552, 0.3238, 0.0689], ["O", "2i", 0.1502, 0.9008, 0.3446], ["O", "2i", 0.1743, 0.0465, 0.9147], ["O", "2i", 0.2201, 0.8508, 0.723], ["O", "2i", 0.4562, 0.8148, 0.9789]], "relaxed_in": "r²SCAN+rVV10", "starting_structure": "a measured one from the Crystallography Open Database"}, "values": {"mean_charges_e": {"C": 0.28, "H": 0.11, "O": -1.18}, "charges_of_unlike_sites_e": {"C1": 0.59, "C2": 0.0, "C3": -0.04, "C4": -0.02, "C5": 0.63, "C6": -0.03, "C7": 0.39, "C8": -0.05, "C9": 1.04, "C10": -0.04, "C11": -0.04, "C12": 0.43, "C13": 0.0, "C14": 0.6, "C15": 0.99, "C16": -0.03, "H1": 0.09, "H2": 0.05, "H3": 0.07, "H4": 0.06, "H5": 0.08, "H6": 0.64, "H7": 0.06, "H8": 0.07, "H9": 0.06, "H10": 0.08, "H11": 0.05, "H12": 0.07, "H13": 0.09, "H14": 0.04}, "mean_basin_volumes_Å3": {"C": 9.6, "H": 5.9, "O": 15.3}}, "ground_state": {"method": "r²SCAN+rVV10", "program": "our DFT code", "energy_above_hull_meV_per_atom": 265, "magnetic_order": "none"}, "notes_on_the_results": {"notes": ["The remaining notes are on the crystal's structure and ground state.", "In our tests on crystals of molecules, so narrow a gap in r²SCAN+rVV10 was typically 25 to 40% narrower than HSE06's, which may itself be too narrow."]}, "run_times": {"this_property": ["Our DFT code, r²SCAN+rVV10 single point with Bader charges (70 atoms, 72 k-points): 31 s on 16 vCPUs (AMD EPYC)."]}}